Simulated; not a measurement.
{"formula": "BaCa2Y", "space_group": "P4/mmm", "property": "relaxed structure and formation energy", "method": {"name": "r²SCAN", "program": "dft", "known_error": "On alloys and other crystals with few anions or none in our tests, it missed measured formation enthalpies by 0.05 eV per atom and volumes by 1.5% on average. Its competing phases and elements may have used any of our builds. Put on one zero, their energies agreed within 0.13 meV per atom in nine of ten, but about one magnetic run in fifty ended in another state."}, "notes": ["A learned potential took the relaxation's first steps, and DFT finished it. No distortion of lower symmetry was looked for, except any that an order of spins or orbitals brings, so the crystal may be unstable against one.", "In our tests the cohesive energies of 22 transition metals missed by 0.4 eV per atom on average, and a compound carries its elements' errors in proportion.", "The states at the Fermi level are averaged over about 0.1 eV.", "Our list of phases has no other structure of this formula, so none was compared."], "caution": "Some of these results are doubtful; see the notes after them.", "structure": {"cell": {"a": 4.298, "c": 9.645}, "sites": [["Ba", "1a", 0, 0, 0], ["Ca", "2h", 0.5, 0.5, 0.2926], ["Y", "1b", 0, 0, 0.5]], "relaxed_in": "r²SCAN", "before_relaxation": {"source": "a calculated one from the Alexandria database", "space_group": "P4/mmm", "cell": {"a": 4.222, "c": 9.68}, "sites": [["Ba", "1a", 0, 0, 0], ["Ca", "2h", 0.5, 0.5, 0.2886], ["Y", "1b", 0, 0, 0.5]]}}, "values": {"formation_energy_eV_per_atom": null, "energy_above_hull_meV_per_atom": null, "cohesive_energy_eV_per_atom": 2.47, "band_gap_eV": 0.0, "states_at_fermi_level_per_eV_per_atom": 0.77, "unenhanced_sommerfeld_coefficient_mJ_per_K2_per_mol_of_atoms": 1.82, "density_g_per_cm3": 2.86, "volume_Å3_per_atom": 44.54, "magnetic_order": "antiferromagnetic", "kind_of_order_is_decided_in_this_method": true, "net_moment_μB_per_formula_unit": 0.0, "dimensions_of_bonding": 3, "is_polar": false, "nearest_neighbours_Å": {"Ca–Y": 3.64, "Ba–Ca": 4.15}, "neighbours": {"Ba": "8 Ca at 4.15 Å and 4 Ba at 4.30 Å", "Ca": "4 Y at 3.64 Å, 5 Ca (1 at 4.00 and 4 at 4.30 Å) and 4 Ba at 4.15 Å", "Y": "8 Ca at 3.64 Å [cube]"}, "lowest_mixture_of_other_formulas": null, "energy_above_that_mixture_meV_per_atom": null}, "notes_on_the_results": {"notes": ["Only some starts reach its moments, and DFT often gives such a metal moments that the real one lacks, so this one's may not be real.", "In its magnetic order, a distortion strains the crystal by up to 0.3%, which is averaged out in the structure that is given.", "The search for the ground state also went on from the structure and moments of another calculation of this crystal, which had ended lower than its usual starts, and whose times aren't counted here."]}, "run_times": {"relaxation_and_ground_state": ["The learned potential PET-MAD, first guess at the structure, which DFT may not use (4 atoms): 13 s on 4 vCPUs (Intel Xeon).", "r²SCAN single point, 13 runs: from 6 s (4 atoms, 200 k-points, light settings) to 23 s (8 atoms, 128 k-points, spin-polarised, light settings) on 4 vCPUs, summing to 2.7 min.", "r²SCAN single point (16 atoms, 50 k-points, spin-polarised, light settings): 22 s on 16 vCPUs (AMD EPYC).", "r²SCAN relaxation (4 atoms, 216 k-points, 6 steps): 16 s on 4 vCPUs (AMD EPYC).", "r²SCAN relaxation, 4 runs: from 10 s (4 atoms, 1,210 k-points, 4 steps) to 85 s (8 atoms, 800 k-points, spin-polarised, 4 steps) on 16 vCPUs (AMD EPYC), summing to 2.2 min.", "r²SCAN single point, 3 runs (8 atoms, 240 k-points, spin-polarised): 94 s to 2.5 min each on 4 vCPUs (Intel Xeon), summing to 6.4 min.", "r²SCAN relaxation, 5 runs (8 atoms): from 84 s (120 k-points, spin-polarised, 2 steps) to 7.0 min (270 k-points, 5 steps) on 4 vCPUs (Intel Xeon), summing to 18 min.", "r²SCAN relaxation (8 atoms, 270 k-points, spin-polarised, 7 steps): 2.0 min on 16 vCPUs (Intel Xeon).", "r²SCAN single point with band energies (8 atoms, 270 k-points, bands at 170 k-points, spin-polarised): 3.7 min on 4 vCPUs (Intel Xeon).", "Together these used 3.3 vCPU-hours."]}}